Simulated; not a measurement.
{"series": "Permittivity and gap: perovskite ATiO₃ with 1 Mg for A in 8 formula units, stress-free", "what_changes": "A", "about": "These values are gathered from the members' own records, and the series may have further members that aren't given here. A pair of members is compared in the methods that have both. The methods disagree on it if two put it in opposite orders, each by more than any stated margin, and it's otherwise too close to tell if one is within that margin. Signs are counted likewise. A percentage is null where the mean size is within the margin. Agreement between methods doesn't show that they're right.", "quantities": [{"quantity": "1000 over the mean static permittivity", "methods_and_checks": [{"for": ["Ba"], "about": "DFT in VASP at 0 K, in small ordered cells, from structures that the learned potential PET-MAD proposed. Each functional has its own relaxations. A ferroelectric cell's permittivity is that of one frozen domain. So a dopant or strain that makes it more polar can lower it here, and yet raise it at room temperature, by bringing the Curie point nearer. No such permittivity has a check against measurements. Of the checks against measurements that bear on such cells, r²SCAN+rVV10 passed 2 and missed 3, as the members' records say. It missed the check of changes with doping and alloying. A doped cell is one arrangement in one shape of cell, either of which can decide the sign of a change."}, {"for": ["Ca"], "about": "DFT in VASP at 0 K, in small ordered cells, from structures that the learned potential PET-MAD proposed. Each functional has its own relaxations. A ferroelectric cell's permittivity is that of one frozen domain. So a dopant or strain that makes it more polar can lower it here, and yet raise it at room temperature, by bringing the Curie point nearer. No such permittivity has a check against measurements. Of the checks against measurements that bear on such cells, r²SCAN+rVV10 passed 2 and missed 3, as the members' records say. It missed the check of changes with doping and alloying. A doped cell is one arrangement in one shape of cell, either of which can decide the sign of a change. Undoped CaTiO₃'s permittivity in r²SCAN+rVV10 is about 290 to 590 along its axes, against a measured 170 at room temperature (quoted by Železný and others)."}, {"for": ["Sr"], "about": "DFT in VASP at 0 K, in small ordered cells, from structures that the learned potential PET-MAD proposed. Each functional has its own relaxations. A ferroelectric cell's permittivity is that of one frozen domain. So a dopant or strain that makes it more polar can lower it here, and yet raise it at room temperature, by bringing the Curie point nearer. No such permittivity has a check against measurements. Of the checks against measurements that bear on such cells, r²SCAN+rVV10 passed 2 and missed 3, as the members' records say. It missed the check of changes with doping and alloying. A doped cell is one arrangement in one shape of cell, either of which can decide the sign of a change. Undoped SrTiO₃ is slightly ferroelectric here in r²SCAN+rVV10 and PBEsol, but not in the LDA, so a change that undoes this can raise its permittivity. The real crystal isn't polar even when cold, because of its ions' quantum motion, which is left out here."}], "members": [{"member": "Ba", "note": "By formal charges, its ions' shifts give a polarisation in µC/cm² of 37.8 in r²SCAN+rVV10, 37.3 in PBEsol and 32.3 in the LDA. Its own record lists a doubt.", "r²SCAN+rVV10": 8.2, "PBEsol": 7.8, "LDA": 8.9}, {"member": "Ca", "note": "By formal charges, its ions' shifts give a polarisation in µC/cm² of 12.5 in r²SCAN+rVV10, 13.5 in PBEsol and 8.2 in the LDA. Its own record lists a doubt.", "r²SCAN+rVV10": 6.5, "PBEsol": 5.9, "LDA": 7.4}, {"member": "Sr", "note": "By formal charges, its ions' shifts give a polarisation in µC/cm² of 29.3 in r²SCAN+rVV10, 29.8 in PBEsol and 26.9 in the LDA. Its own record lists a doubt.", "r²SCAN+rVV10": 11.9, "PBEsol": 10.2, "LDA": 12.3}], "agreement": {"margin": 0.4, "all methods": {"on_each_member's_sign": {"agree": 3, "disagree": 0}, "on_each_pair's_order": {"agree": 3, "disagree": 0}}, "PBEsol against r²SCAN+rVV10": {"on_each_member's_sign": {"agree": 3, "disagree": 0}, "on_each_pair's_order": {"agree": 3, "disagree": 0}, "mean_difference": -0.9, "mean_absolute_difference_as_percent_of_the_mean_size": 10.2, "mean_absolute_difference_in_changes_between_members_as_percent_of_their_mean_size": 24.1}, "LDA against r²SCAN+rVV10": {"on_each_member's_sign": {"agree": 3, "disagree": 0}, "on_each_pair's_order": {"agree": 3, "disagree": 0}, "mean_difference": 0.667, "mean_absolute_difference_as_percent_of_the_mean_size": 7.5, "mean_absolute_difference_in_changes_between_members_as_percent_of_their_mean_size": 9.3}}}, {"quantity": "the permittivity between fields of ±1 MV/cm along the most polarisable axis", "methods_and_checks": ["DFT in VASP at 0 K, in small ordered cells, from structures that the learned potential PET-MAD proposed. Each functional has its own relaxations. Of the checks against measurements that bear on such cells, r²SCAN+rVV10 passed none and missed 1, as the members' records say. A doped cell is one arrangement in one shape of cell, either of which can decide the sign of a change."], "members": [{"member": "Ba", "note": "Its own record lists a doubt.", "r²SCAN+rVV10": 116.0, "PBEsol": 122.0, "LDA": 117.0}, {"member": "Ca", "note": "Its own record lists a doubt.", "r²SCAN+rVV10": 155.0, "PBEsol": 160.0, "LDA": 129.0}, {"member": "Sr", "note": "Its own record lists a doubt.", "r²SCAN+rVV10": 118.0, "PBEsol": 132.0, "LDA": 112.0}], "agreement": {"margin": 3.9, "all methods": {"on_each_member's_sign": {"agree": 3, "disagree": 0}, "on_each_pair's_order": {"agree": 2, "disagree": 1}}, "PBEsol against r²SCAN+rVV10": {"on_each_member's_sign": {"agree": 3, "disagree": 0}, "on_each_pair's_order": {"agree": 2, "disagree": 0, "too_close_to_tell": 1}, "mean_difference": 8.33, "mean_absolute_difference_as_percent_of_the_mean_size": 6.4, "mean_absolute_difference_in_changes_between_members_as_percent_of_their_mean_size": 23.1}, "LDA against r²SCAN+rVV10": {"on_each_member's_sign": {"agree": 3, "disagree": 0}, "on_each_pair's_order": {"agree": 2, "disagree": 0, "too_close_to_tell": 1}, "mean_difference": -10.3, "mean_absolute_difference_as_percent_of_the_mean_size": 8.5, "mean_absolute_difference_in_changes_between_members_as_percent_of_their_mean_size": 69.2}}}, {"quantity": "the gap, in eV", "methods_and_checks": ["DFT in VASP at 0 K, in small ordered cells, from structures that the learned potential PET-MAD proposed. Each functional has its own relaxations, but for the hybrids and any G₀W₀, which are on the r²SCAN+rVV10 structures. Of the checks against measurements that bear on such cells, HSE06 passed 1 and missed none, as the members' records say. A doped cell is one arrangement in one shape of cell, either of which can decide the sign of a change."], "members": [{"member": "Ba", "note": "Its own record lists a doubt.", "r²SCAN+rVV10": 2.16, "PBEsol": 1.79, "LDA": 1.78, "HSE06": 3.32, "dielectric-dependent hybrid": 3.36}, {"member": "Ca", "note": "Its own record lists a doubt.", "r²SCAN+rVV10": 2.81, "PBEsol": 2.43, "LDA": 2.42, "HSE06": 3.97, "dielectric-dependent hybrid": 3.9}, {"member": "Sr", "note": "Its own record lists a doubt.", "r²SCAN+rVV10": 2.6, "PBEsol": 2.21, "LDA": 2.16, "HSE06": 3.73, "dielectric-dependent hybrid": 3.77}], "agreement": {"margin": 0.02, "all methods": {"on_each_member's_sign": {"agree": 3, "disagree": 0}, "on_each_pair's_order": {"agree": 3, "disagree": 0}}, "PBEsol against r²SCAN+rVV10": {"on_each_member's_sign": {"agree": 3, "disagree": 0}, "on_each_pair's_order": {"agree": 3, "disagree": 0}, "mean_difference": -0.38, "mean_absolute_difference_as_percent_of_the_mean_size": 15.1, "mean_absolute_difference_in_changes_between_members_as_percent_of_their_mean_size": 3.1}, "LDA against r²SCAN+rVV10": {"on_each_member's_sign": {"agree": 3, "disagree": 0}, "on_each_pair's_order": {"agree": 3, "disagree": 0}, "mean_difference": -0.403, "mean_absolute_difference_as_percent_of_the_mean_size": 16.0, "mean_absolute_difference_in_changes_between_members_as_percent_of_their_mean_size": 9.2}, "HSE06 against r²SCAN+rVV10": {"on_each_member's_sign": {"agree": 3, "disagree": 0}, "on_each_pair's_order": {"agree": 3, "disagree": 0}, "mean_difference": 1.15, "mean_absolute_difference_as_percent_of_the_mean_size": 45.6, "mean_absolute_difference_in_changes_between_members_as_percent_of_their_mean_size": 4.6}, "dielectric-dependent hybrid against r²SCAN+rVV10": {"on_each_member's_sign": {"agree": 3, "disagree": 0}, "on_each_pair's_order": {"agree": 3, "disagree": 0}, "mean_difference": 1.15, "mean_absolute_difference_as_percent_of_the_mean_size": 45.7, "mean_absolute_difference_in_changes_between_members_as_percent_of_their_mean_size": 16.9}}}]}